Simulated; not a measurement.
{"material": "amorphous Zr₀.₆La₀.₄O₁.₁N₀.₄₇ on GaN", "family": "amorphous insulators on GaN and silicon carbide", "design": {"channel": "GaN", "host": "Zr", "guest": "La", "share": 0.4, "nitrogen": 0.3}, "what": "one periodic stack of amorphous Zr₀.₆La₀.₄O₁.₁N₀.₄₇ and GaN(0001), with two interfaces", "formula": "Ga120La16Zr24H18N142O48", "method": "Quenched from the melt with the learned potential PET-MAD, and partly relaxed in r²SCAN with the channel's inner planes held. The barriers use this stack's line-up, HSE06 edges for the channel, and dielectric-dependent PBE0 edges for the vibrating glass. The channel is two mirrored halves, whose backs are capped with hydrogen and face each other across a gap.", "check_against_measurements": {"summary": "Barriers for holes were compared with 18 photoemission values from three groups, mostly of simple oxides on GaN. A change of insulator within one group's values was 0.63 eV off, against 1.03 eV for predicting no change, but among the metal oxides alone it was hardly better than predicting no change. Barriers for electrons failed the same check (1.6 eV off, no better than no change), and oxynitrides, the interface's own dipole and the other properties are unchecked.", "properties": {"barrier for holes": {"bar": "missed, with an error in a change of 0.63 eV, where 0.5 was allowed and predicting no change gives 1.03", "least_change_taken_as_resolved": "0.65 eV"}}, "failed": {"barrier for electrons": "an error in a change of 1.63 eV, against a bar of 0.50 and 1.60 for predicting no change"}}, "known_limit": "Against 12 measured cases on GaN and SiC, ten of this method's conduction edges were within about 0.8 eV, as often high as low. MgO's was about 3 eV too low, and that of an oxide of Al and Ti 1.5 eV too high. So a change in the barrier for electrons between insulators was no better than predicting none.", "caveats": ["By our own rule, a cell is partly crystallised if its cations' strongest Bragg peak is over half a perfect crystal's. Glassy ones have 0.15 to 0.4 of it, and some lie between.", "The hybrid's gaps of these glasses can miss those of real films by about 2 eV either way. Silica's is 9.9 eV against a measured 8.9 (Afanas'ev and Stesmans, 2000), and MgO's barriers on GaN are 2.3 eV for holes and 0.1 for electrons, against a measured 1.2 and 2.8 (Supardan and colleagues, 2019)."], "against_photoemission": "This very pair wasn't compared. In the check's ZrO₂ on GaN, the insulator's conduction edge over the channel's valence edge is 0.32 eV below one group's measured value, and the barrier for holes is 0.75 eV above one group's measured value. Nitrogen moves the valence edge, and this design may miss by another amount.", "quench_ps": 13.8, "partly_crystallised": false, "strongest_bragg_peak_of_the_cations": 0.288, "barriers_ev": {"electrons": 1.423, "holes": -0.571}, "r2scan_gap_at_one_k_point_ev": 1.307, "largest_force_left_ev_angstrom": 0.088, "structure_from_learned_potential": {"lattice_angstrom": [[9.567, 5.524, 0.0], [-9.567, 5.524, 0.0], [0.0, 0.0, 46.31]], "sites_fractional": [["Ga", 0.997, 0.5003, 0.6066], ["Ga", 0.1716, 0.8361, 0.6106], ["Ga", 0.9979, 0.9979, 0.5987], ["Ga", 0.1662, 0.3307, 0.6093], ["Ga", 0.3276, 0.658, 0.6058], ["Ga", 0.3344, 0.1665, 0.6031], ["Ga", 0.4996, 0.5035, 0.6055], ["Ga", 0.6597, 0.8327, 0.604], ["Ga", 0.4953, 0.9978, 0.6113], ["Ga", 0.6635, 0.3332, 0.5963], ["Ga", 0.8285, 0.6683, 0.6079], ["Ga", 0.8329, 0.1687, 0.6091], ["N", 0.1617, 0.6676, 0.593], ["N", 0.3336, 0.9983, 0.5927], ["N", 0.1652, 0.1662, 0.5918], ["N", 0.3288, 0.493, 0.5913], ["N", 0.4924, 0.8334, 0.5924], ["N", 0.4983, 0.3359, 0.59], ["N", 0.6663, 0.6693, 0.591], ["N", 0.8319, 0.003, 0.5926], ["N", 0.6634, 0.1634, 0.5936], ["N", 0.832, 0.5025, 0.5921], ["N", 0.0018, 0.8315, 0.5934], ["N", 0.9986, 0.3323, 0.5938], ["Ga", 0.1665, 0.6675, 0.5506], ["Ga", 0.3335, 0.998, 0.5506], ["Ga", 0.1677, 0.1689, 0.549], ["Ga", 0.3324, 0.4992, 0.5498], ["Ga", 0.4977, 0.8332, 0.5503], ["Ga", 0.4981, 0.3344, 0.5479], ["Ga", 0.6666, 0.6667, 0.5495], ["Ga", 0.8317, 0.0005, 0.5492], ["Ga", 0.6656, 0.1627, 0.5497], ["Ga", 0.836, 0.5029, 0.549], ["Ga", 0.0012, 0.8312, 0.5499], ["Ga", 0.0005, 0.3333, 0.5509], ["N", 0.0, 0.5, 0.536], ["N", 0.1667, 0.8333, 0.536], ["N", 0.0, 0.0, 0.536], ["N", 0.1667, 0.3333, 0.536], ["N", 0.3333, 0.6667, 0.536], ["N", 0.3333, 0.1667, 0.536], ["N", 0.5, 0.5, 0.536], ["N", 0.6667, 0.8333, 0.536], ["N", 0.5, 0.0, 0.536], ["N", 0.6667, 0.3333, 0.536], ["N", 0.8333, 0.6667, 0.536], ["N", 0.8333, 0.1667, 0.536], ["Ga", 0.0, 0.5, 0.4937], ["Ga", 0.1667, 0.8333, 0.4937], ["Ga", 0.0, 0.0, 0.4937], ["Ga", 0.1667, 0.3333, 0.4937], ["Ga", 0.3333, 0.6667, 0.4937], ["Ga", 0.3333, 0.1667, 0.4937], ["Ga", 0.5, 0.5, 0.4937], ["Ga", 0.6667, 0.8333, 0.4937], ["Ga", 0.5, 0.0, 0.4937], ["Ga", 0.6667, 0.3333, 0.4937], ["Ga", 0.8333, 0.6667, 0.4937], ["Ga", 0.8333, 0.1667, 0.4937], ["N", 0.1667, 0.6667, 0.4799], ["N", 0.3333, 1.0, 0.4799], ["N", 0.1667, 0.1667, 0.4799], ["N", 0.3333, 0.5, 0.4799], ["N", 0.5, 0.8333, 0.4799], ["N", 0.5, 0.3333, 0.4799], ["N", 0.6667, 0.6667, 0.4799], ["N", 0.8333, 1.0, 0.4799], ["N", 0.6667, 0.1667, 0.4799], ["N", 0.8333, 0.5, 0.4799], ["N", 0.0, 0.8333, 0.4799], ["N", 1.0, 0.3333, 0.4799], ["Ga", 0.1667, 0.6667, 0.4376], ["Ga", 0.3333, 1.0, 0.4376], ["Ga", 0.1667, 0.1667, 0.4376], ["Ga", 0.3333, 0.5, 0.4376], ["Ga", 0.5, 0.8333, 0.4376], ["Ga", 0.5, 0.3333, 0.4376], ["Ga", 0.6667, 0.6667, 0.4376], ["Ga", 0.8333, 1.0, 0.4376], ["Ga", 0.6667, 0.1667, 0.4376], ["Ga", 0.8333, 0.5, 0.4376], ["Ga", 0.0, 0.8333, 0.4376], ["Ga", 1.0, 0.3333, 0.4376], ["N", 0.0, 0.5, 0.4238], ["N", 0.1667, 0.8333, 0.4238], ["N", 0.0, 0.0, 0.4238], ["N", 0.1667, 0.3333, 0.4238], ["N", 0.3333, 0.6667, 0.4238], ["N", 0.3333, 0.1667, 0.4238], ["N", 0.5, 0.5, 0.4238], ["N", 0.6667, 0.8333, 0.4238], ["N", 0.5, 0.0, 0.4238], ["N", 0.6667, 0.3333, 0.4238], ["N", 0.8333, 0.6667, 0.4238], ["N", 0.8333, 0.1667, 0.4238], ["Ga", 0.0, 0.5, 0.3815], ["Ga", 0.1667, 0.8333, 0.3815], ["Ga", 0.0, 0.0, 0.3815], ["Ga", 0.1667, 0.3333, 0.3815], ["Ga", 0.3333, 0.6667, 0.3815], ["Ga", 0.3333, 0.1667, 0.3815], ["Ga", 0.5, 0.5, 0.3815], ["Ga", 0.6667, 0.8333, 0.3815], ["Ga", 0.5, 0.0, 0.3815], ["Ga", 0.6667, 0.3333, 0.3815], ["Ga", 0.8333, 0.6667, 0.3815], ["Ga", 0.8333, 0.1667, 0.3815], ["N", 0.1667, 0.6667, 0.3677], ["N", 0.3333, 1.0, 0.3677], ["N", 0.1667, 0.1667, 0.3677], ["N", 0.3333, 0.5, 0.3677], ["N", 0.5, 0.8333, 0.3677], ["N", 0.5, 0.3333, 0.3677], ["N", 0.6667, 0.6667, 0.3677], ["N", 0.8333, 1.0, 0.3677], ["N", 0.6667, 0.1667, 0.3677], ["N", 0.8333, 0.5, 0.3677], ["N", 0.0, 0.8333, 0.3677], ["N", 1.0, 0.3333, 0.3677], ["H", 0.3333, 1.0, 0.3457], ["H", 0.1667, 0.1667, 0.3457], ["H", 0.3333, 0.5, 0.3457], ["H", 0.5, 0.8333, 0.3457], ["H", 0.6667, 0.6667, 0.3457], ["H", 0.6667, 0.1667, 0.3457], ["H", 0.8333, 0.5, 0.3457], ["H", 0.0, 0.8333, 0.3457], ["H", 1.0, 0.3333, 0.3457], ["Ga", 0.006, 0.5105, 0.0006], ["Ga", 0.1682, 0.8358, 0.9999], ["Ga", 0.0003, 0.0007, 0.0094], ["Ga", 0.1687, 0.3414, 0.9978], ["Ga", 0.339, 0.6663, 0.0018], ["Ga", 0.3416, 0.1694, 0.0003], ["Ga", 0.5016, 0.5028, 0.9998], ["Ga", 0.67, 0.8351, 0.9971], ["Ga", 0.5064, 0.0045, 0.9987], ["Ga", 0.6751, 0.3413, 0.9991], ["Ga", 0.8322, 0.6679, 0.0013], ["Ga", 0.8394, 0.1741, 0.9995], ["N", 0.1731, 0.6724, 0.0142], ["N", 0.3373, 0.0011, 0.0134], ["N", 0.1706, 0.1695, 0.0126], ["N", 0.3351, 0.4981, 0.0148], ["N", 0.5065, 0.8381, 0.0131], ["N", 0.5055, 0.3374, 0.0132], ["N", 0.6674, 0.6708, 0.0139], ["N", 0.8338, 0.004, 0.0136], ["N", 0.6715, 0.1714, 0.0134], ["N", 0.8373, 0.5054, 0.0146], ["N", 0.0007, 0.8334, 0.0149], ["N", 0.0031, 0.34, 0.0134], ["Ga", 0.1675, 0.667, 0.0563], ["Ga", 0.3344, 0.9999, 0.0558], ["Ga", 0.17, 0.1701, 0.0566], ["Ga", 0.3338, 0.4996, 0.0564], ["Ga", 0.5012, 0.8344, 0.0556], ["Ga", 0.5016, 0.3346, 0.0558], ["Ga", 0.6662, 0.6673, 0.0559], ["Ga", 0.8302, 0.0001, 0.0569], ["Ga", 0.667, 0.1673, 0.0557], ["Ga", 0.8335, 0.4998, 0.0564], ["Ga", 0.0002, 0.8309, 0.0575], ["Ga", 0.0006, 0.3343, 0.0557], ["N", 0.0, 0.5, 0.0699], ["N", 0.1667, 0.8333, 0.0699], ["N", 0.0, 0.0, 0.0699], ["N", 0.1667, 0.3333, 0.0699], ["N", 0.3333, 0.6667, 0.0699], ["N", 0.3333, 0.1667, 0.0699], ["N", 0.5, 0.5, 0.0699], ["N", 0.6667, 0.8333, 0.0699], ["N", 0.5, 0.0, 0.0699], ["N", 0.6667, 0.3333, 0.0699], ["N", 0.8333, 0.6667, 0.0699], ["N", 0.8333, 0.1667, 0.0699], ["Ga", 0.0, 0.5, 0.1122], ["Ga", 0.1667, 0.8333, 0.1122], ["Ga", 0.0, 0.0, 0.1122], ["Ga", 0.1667, 0.3333, 0.1122], ["Ga", 0.3333, 0.6667, 0.1122], ["Ga", 0.3333, 0.1667, 0.1122], ["Ga", 0.5, 0.5, 0.1122], ["Ga", 0.6667, 0.8333, 0.1122], ["Ga", 0.5, 0.0, 0.1122], ["Ga", 0.6667, 0.3333, 0.1122], ["Ga", 0.8333, 0.6667, 0.1122], ["Ga", 0.8333, 0.1667, 0.1122], ["N", 0.1667, 0.6667, 0.126], ["N", 0.3333, 1.0, 0.126], ["N", 0.1667, 0.1667, 0.126], ["N", 0.3333, 0.5, 0.126], ["N", 0.5, 0.8333, 0.126], ["N", 0.5, 0.3333, 0.126], ["N", 0.6667, 0.6667, 0.126], ["N", 0.8333, 1.0, 0.126], ["N", 0.6667, 0.1667, 0.126], ["N", 0.8333, 0.5, 0.126], ["N", 0.0, 0.8333, 0.126], ["N", 1.0, 0.3333, 0.126], ["Ga", 0.1667, 0.6667, 0.1682], ["Ga", 0.3333, 1.0, 0.1682], ["Ga", 0.1667, 0.1667, 0.1682], ["Ga", 0.3333, 0.5, 0.1682], ["Ga", 0.5, 0.8333, 0.1682], ["Ga", 0.5, 0.3333, 0.1682], ["Ga", 0.6667, 0.6667, 0.1682], ["Ga", 0.8333, 1.0, 0.1682], ["Ga", 0.6667, 0.1667, 0.1682], ["Ga", 0.8333, 0.5, 0.1682], ["Ga", 0.0, 0.8333, 0.1682], ["Ga", 1.0, 0.3333, 0.1682], ["N", 0.0, 0.5, 0.1821], ["N", 0.1667, 0.8333, 0.1821], ["N", 0.0, 0.0, 0.1821], ["N", 0.1667, 0.3333, 0.1821], ["N", 0.3333, 0.6667, 0.1821], ["N", 0.3333, 0.1667, 0.1821], ["N", 0.5, 0.5, 0.1821], ["N", 0.6667, 0.8333, 0.1821], ["N", 0.5, 0.0, 0.1821], ["N", 0.6667, 0.3333, 0.1821], ["N", 0.8333, 0.6667, 0.1821], ["N", 0.8333, 0.1667, 0.1821], ["Ga", 0.0, 0.5, 0.2243], ["Ga", 0.1667, 0.8333, 0.2243], ["Ga", 0.0, 0.0, 0.2243], ["Ga", 0.1667, 0.3333, 0.2243], ["Ga", 0.3333, 0.6667, 0.2243], ["Ga", 0.3333, 0.1667, 0.2243], ["Ga", 0.5, 0.5, 0.2243], ["Ga", 0.6667, 0.8333, 0.2243], ["Ga", 0.5, 0.0, 0.2243], ["Ga", 0.6667, 0.3333, 0.2243], ["Ga", 0.8333, 0.6667, 0.2243], ["Ga", 0.8333, 0.1667, 0.2243], ["N", 0.1667, 0.6667, 0.2382], ["N", 0.3333, 1.0, 0.2382], ["N", 0.1667, 0.1667, 0.2382], ["N", 0.3333, 0.5, 0.2382], ["N", 0.5, 0.8333, 0.2382], ["N", 0.5, 0.3333, 0.2382], ["N", 0.6667, 0.6667, 0.2382], ["N", 0.8333, 1.0, 0.2382], ["N", 0.6667, 0.1667, 0.2382], ["N", 0.8333, 0.5, 0.2382], ["N", 0.0, 0.8333, 0.2382], ["N", 1.0, 0.3333, 0.2382], ["H", 0.3333, 1.0, 0.2602], ["H", 0.1667, 0.1667, 0.2602], ["H", 0.3333, 0.5, 0.2602], ["H", 0.5, 0.8333, 0.2602], ["H", 0.6667, 0.6667, 0.2602], ["H", 0.6667, 0.1667, 0.2602], ["H", 0.8333, 0.5, 0.2602], ["H", 0.0, 0.8333, 0.2602], ["H", 1.0, 0.3333, 0.2602], ["Zr", 0.5281, 0.7411, 0.7772], ["La", 0.9088, 0.0866, 0.7872], ["O", 0.5337, 0.8039, 0.8177], ["O", 0.5176, 0.8187, 0.6955], ["N", 0.6442, 0.4048, 0.8561], ["N", 0.8334, 0.9382, 0.6907], ["O", 0.8771, 0.2933, 0.8473], ["O", 0.6242, 0.349, 0.7522], ["Zr", 0.018, 0.1279, 0.6924], ["O", 0.8544, 0.4749, 0.7068], ["N", 0.0347, 0.1147, 0.7368], ["La", 0.4699, 0.7104, 0.8679], ["O", 0.3329, 0.2615, 0.7428], ["Zr", 0.3318, 0.0438, 0.6724], ["N", 0.0321, 0.0464, 0.8943], ["N", 0.1016, 0.9349, 0.8404], ["La", 0.0066, 0.4611, 0.8099], ["O", 0.8281, 0.675, 0.9611], ["O", 0.1964, 0.5032, 0.8439], ["O", 0.1852, 0.6454, 0.6963], ["N", 0.1417, 0.7878, 0.9035], ["Zr", 0.1334, 0.6302, 0.8764], ["Zr", 0.4441, 0.3753, 0.874], ["Zr", 0.2554, 0.112, 0.8099], ["N", 0.168, 0.3356, 0.9578], ["O", 0.1549, 0.7344, 0.7951], ["N", 0.5241, 0.0186, 0.9568], ["La", 0.1845, 0.3767, 0.7439], ["N", 0.1958, 0.8565, 0.6525], ["O", 0.6483, 0.8374, 0.6434], ["La", 0.254, 0.0039, 0.8779], ["O", 0.3438, 0.6489, 0.9625], ["O", 0.506, 0.2997, 0.6926], ["O", 0.1453, 0.8288, 0.9606], ["N", 0.5074, 0.5069, 0.6458], ["O", 0.8097, 0.1631, 0.649], ["O", 0.3357, 0.5599, 0.7821], ["N", 0.8197, 0.6701, 0.648], ["Zr", 0.6812, 0.0088, 0.9353], ["Zr", 0.9817, 0.6857, 0.9317], ["La", 0.0641, 0.2523, 0.8686], ["O", 0.338, 0.0434, 0.776], ["N", 0.494, 0.003, 0.6534], ["Zr", 0.3544, 0.7818, 0.6704], ["O", 0.5661, 0.8981, 0.9017], ["La", 0.1992, 0.7442, 0.7445], ["O", 0.0422, 0.3243, 0.7018], ["O", 0.7203, 0.8986, 0.7646], ["O", 0.525, 0.57, 0.9025], ["N", 0.9905, 0.6167, 0.8437], ["La", 0.1348, 0.1321, 0.9397], ["Zr", 0.5197, 0.4246, 0.7276], ["O", 0.809, 0.2586, 0.7725], ["Zr", 0.1214, 0.4631, 0.6681], ["Zr", 0.6748, 0.6737, 0.9359], ["O", 0.9035, 0.0491, 0.8395], ["La", 0.6576, 0.2026, 0.8623], ["N", 0.0675, 0.9714, 0.784], ["O", 0.5904, 0.5987, 0.7629], ["N", 0.1603, 0.3079, 0.6507], ["O", 0.8506, 0.1799, 0.9583], ["Zr", 0.9943, 0.7651, 0.8083], ["O", 0.3604, 0.1905, 0.6423], ["O", 0.3662, 0.4529, 0.7052], ["La", 0.6324, 0.4792, 0.8021], ["O", 0.4357, 0.8496, 0.7632], ["Zr", 0.3573, 0.3486, 0.6677], ["O", 0.0542, 0.8342, 0.726], ["Zr", 0.3002, 0.4254, 0.8169], ["O", 0.4662, 0.2088, 0.8968], ["N", 0.9197, 0.5093, 0.9034], ["O", 0.3517, 0.1654, 0.9597], ["Zr", 0.6618, 0.6816, 0.6663], ["O", 0.1919, 0.1069, 0.6913], ["La", 0.5457, 0.0965, 0.7449], ["N", 0.6944, 0.3508, 0.9578], ["O", 0.3884, 0.3205, 0.7972], ["O", 0.8122, 0.7165, 0.8369], ["O", 0.4085, 0.0897, 0.8353], ["N", 0.2658, 0.257, 0.8484], ["Zr", 0.8484, 0.4344, 0.75], ["N", 0.2652, 0.5903, 0.9039], ["Zr", 0.1857, 0.054, 0.7408], ["Zr", 0.9282, 0.9114, 0.861], ["O", 0.1054, 0.3027, 0.7969], ["O", 0.4817, 0.5292, 0.8416], ["O", 0.7053, 0.1943, 0.9123], ["O", 0.316, 0.8048, 0.8601], ["O", 0.2855, 0.3163, 0.9073], ["Zr", 0.526, 0.1964, 0.938], ["N", 0.6935, 0.8469, 0.9557], ["O", 0.9685, 0.4816, 0.6475], ["O", 0.3431, 0.9845, 0.7145], ["O", 0.6799, 0.6129, 0.7064], ["N", 0.294, 0.6189, 0.6454], ["Zr", 0.6807, 0.9877, 0.6761], ["O", 0.9986, 0.5345, 0.9606], ["N", 0.8647, 0.5822, 0.7806], ["O", 0.5117, 0.5217, 0.9594], ["La", 0.8259, 0.8095, 0.7356], ["Zr", 0.8242, 0.5759, 0.869], ["La", 0.3681, 0.8831, 0.8128], ["O", 0.0606, 0.5039, 0.7549], ["La", 0.3265, 0.8013, 0.9339], ["O", 0.8318, 0.7146, 0.903], ["Zr", 0.8618, 0.3615, 0.9372], ["La", 0.991, 0.7, 0.6803], ["O", 0.6852, 0.1417, 0.704], ["Zr", 0.325, 0.4879, 0.9334], ["La", 0.724, 0.3159, 0.6724]]}, "structure_after_r2scan": {"lattice_angstrom": [[9.567, 5.524, 0.0], [-9.567, 5.524, 0.0], [0.0, 0.0, 46.31]], "sites_fractional": [["Ga", 0.9966, 0.4983, 0.6068], ["Ga", 0.17, 0.8336, 0.6107], ["Ga", 0.998, 0.9976, 0.5994], ["Ga", 0.1668, 0.3304, 0.6089], ["Ga", 0.3264, 0.6565, 0.6063], ["Ga", 0.3334, 0.1646, 0.6034], ["Ga", 0.499, 0.5026, 0.606], ["Ga", 0.6586, 0.8308, 0.6041], ["Ga", 0.494, 0.9954, 0.6116], ["Ga", 0.6632, 0.3325, 0.5967], ["Ga", 0.8285, 0.668, 0.6077], ["Ga", 0.8325, 0.167, 0.6094], ["N", 0.1605, 0.6656, 0.5928], ["N", 0.3329, 0.9971, 0.5926], ["N", 0.1651, 0.1651, 0.5916], ["N", 0.3294, 0.4932, 0.5912], ["N", 0.4915, 0.8316, 0.5923], ["N", 0.4978, 0.3345, 0.5902], ["N", 0.6656, 0.668, 0.5909], ["N", 0.8313, 0.0013, 0.5926], ["N", 0.6635, 0.1629, 0.5935], ["N", 0.832, 0.5014, 0.592], ["N", 0.0017, 0.8316, 0.593], ["N", 0.9979, 0.3308, 0.5935], ["Ga", 0.1663, 0.6673, 0.5509], ["Ga", 0.3334, 0.9978, 0.5509], ["Ga", 0.1676, 0.1687, 0.5493], ["Ga", 0.3326, 0.4995, 0.5501], ["Ga", 0.4974, 0.833, 0.5506], ["Ga", 0.498, 0.3343, 0.5484], ["Ga", 0.6664, 0.6666, 0.5497], ["Ga", 0.8318, 0.0004, 0.5496], ["Ga", 0.6656, 0.1625, 0.5501], ["Ga", 0.836, 0.5027, 0.5493], ["Ga", 0.0014, 0.8315, 0.5502], ["Ga", 0.0004, 0.3332, 0.5512], ["N", 0.0, 0.5, 0.536], ["N", 0.1667, 0.8333, 0.536], ["N", 0.0, 0.0, 0.536], ["N", 0.1667, 0.3333, 0.536], ["N", 0.3333, 0.6667, 0.536], ["N", 0.3333, 0.1667, 0.536], ["N", 0.5, 0.5, 0.536], ["N", 0.6667, 0.8333, 0.536], ["N", 0.5, 0.0, 0.536], ["N", 0.6667, 0.3333, 0.536], ["N", 0.8333, 0.6667, 0.536], ["N", 0.8333, 0.1667, 0.536], ["Ga", 0.0, 0.5, 0.4937], ["Ga", 0.1667, 0.8333, 0.4937], ["Ga", 0.0, 0.0, 0.4937], ["Ga", 0.1667, 0.3333, 0.4937], ["Ga", 0.3333, 0.6667, 0.4937], ["Ga", 0.3333, 0.1667, 0.4937], ["Ga", 0.5, 0.5, 0.4937], ["Ga", 0.6667, 0.8333, 0.4937], ["Ga", 0.5, 0.0, 0.4937], ["Ga", 0.6667, 0.3333, 0.4937], ["Ga", 0.8333, 0.6667, 0.4937], ["Ga", 0.8333, 0.1667, 0.4937], ["N", 0.1667, 0.6667, 0.4799], ["N", 0.3333, 1.0, 0.4799], ["N", 0.1667, 0.1667, 0.4799], ["N", 0.3333, 0.5, 0.4799], ["N", 0.5, 0.8333, 0.4799], ["N", 0.5, 0.3333, 0.4799], ["N", 0.6667, 0.6667, 0.4799], ["N", 0.8333, 1.0, 0.4799], ["N", 0.6667, 0.1667, 0.4799], ["N", 0.8333, 0.5, 0.4799], ["N", 0.0, 0.8333, 0.4799], ["N", 1.0, 0.3333, 0.4799], ["Ga", 0.1667, 0.6667, 0.4376], ["Ga", 0.3333, 1.0, 0.4376], ["Ga", 0.1667, 0.1667, 0.4376], ["Ga", 0.3333, 0.5, 0.4376], ["Ga", 0.5, 0.8333, 0.4376], ["Ga", 0.5, 0.3333, 0.4376], ["Ga", 0.6667, 0.6667, 0.4376], ["Ga", 0.8333, 1.0, 0.4376], ["Ga", 0.6667, 0.1667, 0.4376], ["Ga", 0.8333, 0.5, 0.4376], ["Ga", 0.0, 0.8333, 0.4376], ["Ga", 1.0, 0.3333, 0.4376], ["N", 0.0, 0.5, 0.4238], ["N", 0.1667, 0.8333, 0.4238], ["N", 0.0, 0.0, 0.4238], ["N", 0.1667, 0.3333, 0.4238], ["N", 0.3333, 0.6667, 0.4238], ["N", 0.3333, 0.1667, 0.4238], ["N", 0.5, 0.5, 0.4238], ["N", 0.6667, 0.8333, 0.4238], ["N", 0.5, 0.0, 0.4238], ["N", 0.6667, 0.3333, 0.4238], ["N", 0.8333, 0.6667, 0.4238], ["N", 0.8333, 0.1667, 0.4238], ["Ga", 0.0, 0.5, 0.3815], ["Ga", 0.1667, 0.8333, 0.3815], ["Ga", 0.0, 0.0, 0.3815], ["Ga", 0.1667, 0.3333, 0.3815], ["Ga", 0.3333, 0.6667, 0.3815], ["Ga", 0.3333, 0.1667, 0.3815], ["Ga", 0.5, 0.5, 0.3815], ["Ga", 0.6667, 0.8333, 0.3815], ["Ga", 0.5, 0.0, 0.3815], ["Ga", 0.6667, 0.3333, 0.3815], ["Ga", 0.8333, 0.6667, 0.3815], ["Ga", 0.8333, 0.1667, 0.3815], ["N", 0.1667, 0.6667, 0.3677], ["N", 0.3333, 1.0, 0.3677], ["N", 0.1667, 0.1667, 0.3677], ["N", 0.3333, 0.5, 0.3677], ["N", 0.5, 0.8333, 0.3677], ["N", 0.5, 0.3333, 0.3677], ["N", 0.6667, 0.6667, 0.3677], ["N", 0.8333, 1.0, 0.3677], ["N", 0.6667, 0.1667, 0.3677], ["N", 0.8333, 0.5, 0.3677], ["N", 0.0, 0.8333, 0.3677], ["N", 1.0, 0.3333, 0.3677], ["H", 0.3333, 1.0, 0.3457], ["H", 0.1667, 0.1667, 0.3457], ["H", 0.3333, 0.5, 0.3457], ["H", 0.5, 0.8333, 0.3457], ["H", 0.6667, 0.6667, 0.3457], ["H", 0.6667, 0.1667, 0.3457], ["H", 0.8333, 0.5, 0.3457], ["H", 0.0, 0.8333, 0.3457], ["H", 1.0, 0.3333, 0.3457], ["Ga", 0.0051, 0.5081, 0.0002], ["Ga", 0.1676, 0.834, 0.9993], ["Ga", 0.0, 0.9995, 0.0091], ["Ga", 0.167, 0.3379, 0.997], ["Ga", 0.3376, 0.6631, 0.0014], ["Ga", 0.3416, 0.1676, 0.0003], ["Ga", 0.5008, 0.5005, 0.9996], ["Ga", 0.6684, 0.8318, 0.997], ["Ga", 0.5054, 0.0015, 0.9982], ["Ga", 0.6745, 0.3393, 0.9986], ["Ga", 0.8317, 0.6659, 0.0007], ["Ga", 0.838, 0.1714, 0.9992], ["N", 0.1723, 0.6705, 0.0141], ["N", 0.3365, 0.9988, 0.0134], ["N", 0.1708, 0.1676, 0.013], ["N", 0.3341, 0.4954, 0.0146], ["N", 0.5051, 0.8351, 0.0132], ["N", 0.5055, 0.336, 0.0134], ["N", 0.667, 0.6681, 0.0139], ["N", 0.8331, 0.0018, 0.0137], ["N", 0.6704, 0.1691, 0.0134], ["N", 0.837, 0.504, 0.0144], ["N", 0.0001, 0.8319, 0.0146], ["N", 0.0022, 0.338, 0.0133], ["Ga", 0.1674, 0.6669, 0.0559], ["Ga", 0.3344, 0.9995, 0.0555], ["Ga", 0.1701, 0.1701, 0.0563], ["Ga", 0.3336, 0.4992, 0.056], ["Ga", 0.5009, 0.8341, 0.0553], ["Ga", 0.5018, 0.3347, 0.0556], ["Ga", 0.666, 0.667, 0.0557], ["Ga", 0.83, 0.0, 0.0565], ["Ga", 0.6667, 0.1671, 0.0553], ["Ga", 0.8333, 0.4997, 0.0561], ["Ga", 0.0, 0.8306, 0.0571], ["Ga", 0.0005, 0.3342, 0.0554], ["N", 0.0, 0.5, 0.0699], ["N", 0.1667, 0.8333, 0.0699], ["N", 0.0, 0.0, 0.0699], ["N", 0.1667, 0.3333, 0.0699], ["N", 0.3333, 0.6667, 0.0699], ["N", 0.3333, 0.1667, 0.0699], ["N", 0.5, 0.5, 0.0699], ["N", 0.6667, 0.8333, 0.0699], ["N", 0.5, 0.0, 0.0699], ["N", 0.6667, 0.3333, 0.0699], ["N", 0.8333, 0.6667, 0.0699], ["N", 0.8333, 0.1667, 0.0699], ["Ga", 0.0, 0.5, 0.1122], ["Ga", 0.1667, 0.8333, 0.1122], ["Ga", 0.0, 0.0, 0.1122], ["Ga", 0.1667, 0.3333, 0.1122], ["Ga", 0.3333, 0.6667, 0.1122], ["Ga", 0.3333, 0.1667, 0.1122], ["Ga", 0.5, 0.5, 0.1122], ["Ga", 0.6667, 0.8333, 0.1122], ["Ga", 0.5, 0.0, 0.1122], ["Ga", 0.6667, 0.3333, 0.1122], ["Ga", 0.8333, 0.6667, 0.1122], ["Ga", 0.8333, 0.1667, 0.1122], ["N", 0.1667, 0.6667, 0.126], ["N", 0.3333, 1.0, 0.126], ["N", 0.1667, 0.1667, 0.126], ["N", 0.3333, 0.5, 0.126], ["N", 0.5, 0.8333, 0.126], ["N", 0.5, 0.3333, 0.126], ["N", 0.6667, 0.6667, 0.126], ["N", 0.8333, 1.0, 0.126], ["N", 0.6667, 0.1667, 0.126], ["N", 0.8333, 0.5, 0.126], ["N", 0.0, 0.8333, 0.126], ["N", 1.0, 0.3333, 0.126], ["Ga", 0.1667, 0.6667, 0.1682], ["Ga", 0.3333, 1.0, 0.1682], ["Ga", 0.1667, 0.1667, 0.1682], ["Ga", 0.3333, 0.5, 0.1682], ["Ga", 0.5, 0.8333, 0.1682], ["Ga", 0.5, 0.3333, 0.1682], ["Ga", 0.6667, 0.6667, 0.1682], ["Ga", 0.8333, 1.0, 0.1682], ["Ga", 0.6667, 0.1667, 0.1682], ["Ga", 0.8333, 0.5, 0.1682], ["Ga", 0.0, 0.8333, 0.1682], ["Ga", 1.0, 0.3333, 0.1682], ["N", 0.0, 0.5, 0.1821], ["N", 0.1667, 0.8333, 0.1821], ["N", 0.0, 0.0, 0.1821], ["N", 0.1667, 0.3333, 0.1821], ["N", 0.3333, 0.6667, 0.1821], ["N", 0.3333, 0.1667, 0.1821], ["N", 0.5, 0.5, 0.1821], ["N", 0.6667, 0.8333, 0.1821], ["N", 0.5, 0.0, 0.1821], ["N", 0.6667, 0.3333, 0.1821], ["N", 0.8333, 0.6667, 0.1821], ["N", 0.8333, 0.1667, 0.1821], ["Ga", 0.0, 0.5, 0.2243], ["Ga", 0.1667, 0.8333, 0.2243], ["Ga", 0.0, 0.0, 0.2243], ["Ga", 0.1667, 0.3333, 0.2243], ["Ga", 0.3333, 0.6667, 0.2243], ["Ga", 0.3333, 0.1667, 0.2243], ["Ga", 0.5, 0.5, 0.2243], ["Ga", 0.6667, 0.8333, 0.2243], ["Ga", 0.5, 0.0, 0.2243], ["Ga", 0.6667, 0.3333, 0.2243], ["Ga", 0.8333, 0.6667, 0.2243], ["Ga", 0.8333, 0.1667, 0.2243], ["N", 0.1667, 0.6667, 0.2382], ["N", 0.3333, 1.0, 0.2382], ["N", 0.1667, 0.1667, 0.2382], ["N", 0.3333, 0.5, 0.2382], ["N", 0.5, 0.8333, 0.2382], ["N", 0.5, 0.3333, 0.2382], ["N", 0.6667, 0.6667, 0.2382], ["N", 0.8333, 1.0, 0.2382], ["N", 0.6667, 0.1667, 0.2382], ["N", 0.8333, 0.5, 0.2382], ["N", 0.0, 0.8333, 0.2382], ["N", 1.0, 0.3333, 0.2382], ["H", 0.3333, 1.0, 0.2602], ["H", 0.1667, 0.1667, 0.2602], ["H", 0.3333, 0.5, 0.2602], ["H", 0.5, 0.8333, 0.2602], ["H", 0.6667, 0.6667, 0.2602], ["H", 0.6667, 0.1667, 0.2602], ["H", 0.8333, 0.5, 0.2602], ["H", 0.0, 0.8333, 0.2602], ["H", 1.0, 0.3333, 0.2602], ["Zr", 0.5178, 0.7238, 0.7771], ["La", 0.8969, 0.0688, 0.7891], ["O", 0.5229, 0.7863, 0.8175], ["O", 0.5114, 0.8115, 0.6951], ["N", 0.6361, 0.3878, 0.8554], ["N", 0.8226, 0.9215, 0.6907], ["O", 0.8671, 0.2691, 0.846], ["O", 0.6153, 0.3344, 0.7516], ["Zr", 0.0073, 0.1098, 0.6939], ["O", 0.852, 0.463, 0.7069], ["N", 0.0224, 0.093, 0.7376], ["La", 0.466, 0.6984, 0.8678], ["O", 0.3231, 0.2457, 0.7417], ["Zr", 0.3234, 0.0366, 0.6725], ["N", 0.0211, 0.031, 0.8956], ["N", 0.0969, 0.9196, 0.8411], ["La", 0.999, 0.4445, 0.8096], ["O", 0.8263, 0.6722, 0.9609], ["O", 0.1877, 0.4853, 0.8445], ["O", 0.179, 0.6344, 0.6963], ["N", 0.1381, 0.773, 0.9034], ["Zr", 0.1276, 0.6139, 0.8762], ["Zr", 0.4358, 0.3592, 0.8736], ["Zr", 0.2487, 0.0981, 0.8106], ["N", 0.1624, 0.3248, 0.9572], ["O", 0.146, 0.7202, 0.7953], ["N", 0.5203, 0.0103, 0.9567], ["La", 0.1742, 0.358, 0.7446], ["N", 0.1903, 0.8492, 0.6521], ["O", 0.6431, 0.8301, 0.6431], ["La", 0.2542, 0.9852, 0.877], ["O", 0.3388, 0.639, 0.9625], ["O", 0.4981, 0.2895, 0.6921], ["O", 0.1429, 0.826, 0.9602], ["N", 0.5076, 0.5043, 0.646], ["O", 0.8067, 0.155, 0.6489], ["O", 0.3237, 0.5426, 0.7823], ["N", 0.822, 0.6728, 0.6474], ["Zr", 0.6787, 0.0002, 0.9351], ["Zr", 0.9786, 0.6766, 0.9312], ["La", 0.0529, 0.2326, 0.8684], ["O", 0.328, 0.0276, 0.7751], ["N", 0.4909, 0.9969, 0.6531], ["Zr", 0.3468, 0.7771, 0.6707], ["O", 0.5677, 0.8901, 0.9013], ["La", 0.1896, 0.7254, 0.745], ["O", 0.0387, 0.3102, 0.7015], ["O", 0.7129, 0.8792, 0.7663], ["O", 0.5225, 0.5579, 0.9026], ["N", 0.9818, 0.5969, 0.8439], ["La", 0.1366, 0.1217, 0.9387], ["Zr", 0.5107, 0.4131, 0.728], ["O", 0.7951, 0.2424, 0.7732], ["Zr", 0.1162, 0.4532, 0.6686], ["Zr", 0.6718, 0.6668, 0.9355], ["O", 0.8917, 0.0238, 0.8409], ["La", 0.6503, 0.186, 0.8617], ["N", 0.0604, 0.9553, 0.7846], ["O", 0.5779, 0.5799, 0.7619], ["N", 0.1623, 0.3073, 0.6495], ["O", 0.8463, 0.1712, 0.9587], ["Zr", 0.9857, 0.7518, 0.808], ["O", 0.3557, 0.1855, 0.6423], ["O", 0.3601, 0.4446, 0.7054], ["La", 0.6252, 0.4638, 0.8022], ["O", 0.4283, 0.8338, 0.7627], ["Zr", 0.3554, 0.3462, 0.6676], ["O", 0.0496, 0.8212, 0.7264], ["Zr", 0.2918, 0.4097, 0.8169], ["O", 0.4583, 0.1955, 0.8973], ["N", 0.9171, 0.4977, 0.9035], ["O", 0.3575, 0.1647, 0.9604], ["Zr", 0.6645, 0.6801, 0.6667], ["O", 0.1794, 0.0885, 0.6907], ["La", 0.5369, 0.0816, 0.745], ["N", 0.6935, 0.3463, 0.9577], ["O", 0.3786, 0.3049, 0.7969], ["O", 0.8066, 0.6998, 0.8373], ["O", 0.4061, 0.0771, 0.8345], ["N", 0.2588, 0.2393, 0.8483], ["Zr", 0.8381, 0.4186, 0.7502], ["N", 0.2666, 0.5835, 0.9039], ["Zr", 0.1779, 0.0358, 0.742], ["Zr", 0.9226, 0.8916, 0.8628], ["O", 0.0967, 0.2841, 0.7977], ["O", 0.4725, 0.5125, 0.8416], ["O", 0.7034, 0.1862, 0.9126], ["O", 0.3098, 0.791, 0.86], ["O", 0.2793, 0.307, 0.9068], ["Zr", 0.5262, 0.1895, 0.9379], ["N", 0.6865, 0.8377, 0.956], ["O", 0.9657, 0.4743, 0.6472], ["O", 0.3385, 0.9703, 0.7133], ["O", 0.6771, 0.6012, 0.7058], ["N", 0.2875, 0.616, 0.6453], ["Zr", 0.6743, 0.9786, 0.6763], ["O", 0.9972, 0.5279, 0.9605], ["N", 0.8567, 0.5707, 0.7801], ["O", 0.5099, 0.5164, 0.9595], ["La", 0.8197, 0.7935, 0.7367], ["Zr", 0.8161, 0.5581, 0.8686], ["La", 0.3611, 0.869, 0.8123], ["O", 0.0496, 0.4849, 0.7551], ["La", 0.3239, 0.7914, 0.9335], ["O", 0.8283, 0.7038, 0.9025], ["Zr", 0.8612, 0.3534, 0.9371], ["La", 0.9851, 0.6896, 0.6805], ["O", 0.681, 0.1319, 0.7042], ["Zr", 0.3224, 0.4783, 0.933], ["La", 0.7155, 0.3043, 0.6733]]}, "definitions": "The barrier for holes is the channel's valence edge less the insulator's, and that for electrons is the insulator's conduction edge less the channel's. By our own rule, the glass's valence edge passes over one filled level for every 20 anions, which in oxides usually puts it 0.2 to 0.7 eV under the highest, and with nitrogen can put it further. Its conduction edge passes over up to as many empty levels that are spread over fewer than ten atoms.", "run_times": ["r²SCAN and HSE06 on the channel's crystal (4 atoms): 11 s on 16 vCPUs (Intel Xeon).", "melt, quench and vibrations of the glass with PET-MAD, 6 runs (98 atoms): 1,452 to 1,570 s each on 4 vCPUs (AMD EPYC).", "r²SCAN relaxation of the glass in the DFT code, 6 runs (98 atoms): 128 to 1,403 s each on 16 vCPUs (AMD EPYC, Intel Xeon).", "levels of the glass in the DFT code, once with HSE06 and twice with dielectric-dependent PBE0, 6 runs (98 atoms): 231 to 624 s each on 16 vCPUs (AMD EPYC, Intel Xeon).", "melt and quench of the insulator on the channel with PET-MAD, 10 runs (278 atoms): 641 to 1,676 s each on 16 vCPUs (AMD EPYC, Intel Xeon).", "r²SCAN relaxation of the stack in the DFT code, 10 runs (368 atoms): 458 to 799 s each on 16 vCPUs (AMD EPYC, Intel Xeon)."]}